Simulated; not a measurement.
{"material": "amorphous Al₀.₉B₀.₁O₁.₅ on Si", "family": "amorphous insulators on silicon, germanium and other cubic channels", "design": {"channel": "Si", "host": "Al", "guest": "B", "share": 0.1, "nitrogen": 0}, "what": "one periodic stack of amorphous Al₀.₉B₀.₁O₁.₅ and Si(001), with two interfaces", "formula": "Al49B5O97Si88", "method": "A stack is periodic, with two abrupt interfaces on Si(001), and has no native oxide, interlayer, hydrogen or fixed charge. The insulator has just enough extra anions to take the electrons of the faces' cut bonds. The insulator was melted and quenched between the faces by the learned potential PET-MAD, with every mass set to 25 u, under restraints that keep the channel whole, its back bonds free of anions, the anions apart and the film unpolarised. Then r²SCAN relaxed it for up to about eight steps at one k-point, with the channel's inner planes held, and lined up the two sides by the potentials at their atoms. The insulator's edges are medians over 6 cells of the glass alone, which PET-MAD quenched and r²SCAN relaxed. They are from PBE0 with 1/ε∞ of exact exchange, in one snapshot of PET-MAD's zero-point and 300 K vibrations. The channel's edges are HSE06's at r²SCAN's lattice, with the valence edge raised as spin–orbit coupling raises r²SCAN's. The code is our DFT code, but for the channel's lattice and spin–orbit shift and the glass's ε∞, which are VASP's.", "check_against_measurements": {"summary": "This method failed its check, against internal photoemission from one group on 12 channels and photoemission from seven groups on silicon. Between channels, a change in the insulator's conduction edge over the channel's valence edge was 0.68 eV off (root mean square), where 0.5 was allowed and predicting no change gives 0.70. A change of insulator was 0.69 eV off for electrons, against 0.64, and 0.87 for holes, against 0.92. Without silica, both were about twice as far off as predicting no change. Against internal photoemission, the conduction edges of insulators other than silica lay 0.5 eV too low on silicon, on average, and 0.5 eV too high on germanium. Barriers for holes were 0.7 eV too high on average, and Al₂O₃'s and HfO₂'s on silicon 0.9 to 2.3 eV too high. Nine of the alloy channels weren't compared, SiGe among them. The channel's gap, which the barrier for electrons subtracts, is unchecked, as are the density, the permittivity and the bonds.", "properties": {}}, "caveats": ["The potential feels no long-range field, and it sets where the ions near the interface end up, and so the interface's dipole. Melting eight pairs again in r²SCAN moved their mean barriers by up to 0.7 eV, and the standard errors leave that out.", "A stack has a gap if r²SCAN gives it over 0.3 eV at its one k-point. The others are averaged in, and the mean is unsound if they are the majority.", "By our own rule, a cell is partly crystallised if its cations' strongest Bragg peak is over half a perfect crystal's. Glassy ones have 0.15 to 0.4 of it, and some lie between.", "The hybrid's gaps of these glasses can miss those of real films by about 2 eV either way. Silica's is 9.9 eV against a measured 8.9 (Afanas'ev and Stesmans, 2000)."], "why_null": "On silicon, melts by this potential put the conduction edges of Al₂O₃, AlN and ZrO₂ 0.9 to 1.7 eV below those from internal photoemission, so such melts' barriers are left null where the cations are mostly Al or mostly Zr.", "against_photoemission": "This very pair wasn't compared. In the check's Al₂O₃ on Si, the insulator's conduction edge over the channel's valence edge is 1.37 eV below the median of 4 series of measurements (whose values span 0.6 eV), and the barrier for holes is 1.87 eV above the median of 6 series of measurements (whose values span 1.0 eV). This design may miss by another amount.", "this_stack": {"electron_barrier_ev": null, "hole_barrier_ev": null, "r2scan_gap_at_one_k_point_ev": 1.173}, "mean_of_all_stacks": {"electron_barrier_ev": null, "hole_barrier_ev": null, "percent_with_a_gap": 100.0}, "partly_crystallised": false, "strongest_bragg_peak_of_the_cations": 0.165, "mean_atom_of_the_channel_faces": {"bonds_to_insulator_anions": 1.938, "bonds_to_insulator_cations": 0.0, "bonds_along_the_face": 0.125, "share_with_under_four_bonds": 0.0}, "largest_force_left_ev_angstrom": 0.078, "quench_ps": 14.1, "structure_from_learned_potential": {"lattice_angstrom": [[10.88, 0.0, 0.0], [0.0, 10.88, 0.0], [0.0, 0.0, 31.195]], "sites_fractional": [["Si", 0.9585, 0.9667, 0.4354], ["Si", 0.278, 0.2529, 0.4327], ["Si", 0.0307, 0.5324, 0.4354], ["Si", 0.2602, 0.7199, 0.4498], ["Si", 0.5381, 0.0305, 0.4388], ["Si", 0.7386, 0.2418, 0.4328], ["Si", 0.4667, 0.4754, 0.4436], ["Si", 0.81, 0.7955, 0.4327], ["Si", 0.1306, 0.3744, 0.3949], ["Si", 0.3962, 0.1271, 0.3899], ["Si", 0.1239, 0.8987, 0.3931], ["Si", 0.3758, 0.6243, 0.3955], ["Si", 0.6219, 0.386, 0.3957], ["Si", 0.8745, 0.1257, 0.3921], ["Si", 0.6364, 0.8782, 0.3959], ["Si", 0.8883, 0.6346, 0.3909], ["Si", 0.003, 0.2522, 0.3503], ["Si", 0.2585, 0.0084, 0.3486], ["Si", 0.0131, 0.7559, 0.3482], ["Si", 0.2511, 0.5015, 0.3497], ["Si", 0.5099, 0.2598, 0.3477], ["Si", 0.751, 0.001, 0.3484], ["Si", 0.5043, 0.752, 0.3522], ["Si", 0.7528, 0.5059, 0.3509], ["Si", 0.125, 0.125, 0.3052], ["Si", 0.375, 0.375, 0.3052], ["Si", 0.125, 0.625, 0.3052], ["Si", 0.375, 0.875, 0.3052], ["Si", 0.625, 0.125, 0.3052], ["Si", 0.875, 0.375, 0.3052], ["Si", 0.625, 0.625, 0.3052], ["Si", 0.875, 0.875, 0.3052], ["Si", 0.0, 0.0, 0.2616], ["Si", 0.25, 0.25, 0.2616], ["Si", 0.0, 0.5, 0.2616], ["Si", 0.25, 0.75, 0.2616], ["Si", 0.5, 0.0, 0.2616], ["Si", 0.75, 0.25, 0.2616], ["Si", 0.5, 0.5, 0.2616], ["Si", 0.75, 0.75, 0.2616], ["Si", 0.125, 0.375, 0.218], ["Si", 0.375, 0.125, 0.218], ["Si", 0.125, 0.875, 0.218], ["Si", 0.375, 0.625, 0.218], ["Si", 0.625, 0.375, 0.218], ["Si", 0.875, 0.125, 0.218], ["Si", 0.625, 0.875, 0.218], ["Si", 0.875, 0.625, 0.218], ["Si", 0.0, 0.25, 0.1744], ["Si", 0.25, 0.0, 0.1744], ["Si", 0.0, 0.75, 0.1744], ["Si", 0.25, 0.5, 0.1744], ["Si", 0.5, 0.25, 0.1744], ["Si", 0.75, 0.0, 0.1744], ["Si", 0.5, 0.75, 0.1744], ["Si", 0.75, 0.5, 0.1744], ["Si", 0.125, 0.125, 0.1308], ["Si", 0.375, 0.375, 0.1308], ["Si", 0.125, 0.625, 0.1308], ["Si", 0.375, 0.875, 0.1308], ["Si", 0.625, 0.125, 0.1308], ["Si", 0.875, 0.375, 0.1308], ["Si", 0.625, 0.625, 0.1308], ["Si", 0.875, 0.875, 0.1308], ["Si", 0.9918, 0.0018, 0.0855], ["Si", 0.2494, 0.253, 0.085], ["Si", 0.9958, 0.5006, 0.0856], ["Si", 0.2458, 0.7507, 0.0847], ["Si", 0.4901, 0.0069, 0.0881], ["Si", 0.7509, 0.2528, 0.0849], ["Si", 0.495, 0.5003, 0.0842], ["Si", 0.7512, 0.7514, 0.0872], ["Si", 0.1199, 0.3766, 0.0408], ["Si", 0.3692, 0.1242, 0.0394], ["Si", 0.1077, 0.8693, 0.0416], ["Si", 0.3636, 0.622, 0.0382], ["Si", 0.6267, 0.3779, 0.0401], ["Si", 0.8671, 0.1235, 0.0384], ["Si", 0.6172, 0.8798, 0.049], ["Si", 0.8697, 0.6246, 0.0409], ["Si", 0.0183, 0.2308, 0.9968], ["Si", 0.2128, 0.0109, 0.9996], ["Si", 0.0023, 0.7272, 0.9925], ["Si", 0.2108, 0.519, 0.9914], ["Si", 0.5199, 0.234, 0.9973], ["Si", 0.7093, 0.0122, 0.9993], ["Si", 0.5142, 0.7431, 0.0039], ["Si", 0.7215, 0.5339, 0.9942], ["O", 0.3965, 0.8098, 0.8787], ["O", 0.3518, 0.0908, 0.8278], ["Al", 0.9457, 0.4341, 0.8344], ["O", 0.7404, 0.9241, 0.9597], ["Al", 0.1481, 0.0798, 0.725], ["O", 0.5235, 0.1187, 0.7587], ["O", 0.1012, 0.3675, 0.7031], ["Al", 0.7286, 0.6829, 0.5249], ["O", 0.5715, 0.8174, 0.7334], ["O", 0.9313, 0.0936, 0.5557], ["O", 0.5231, 0.5023, 0.6856], ["O", 0.7476, 0.5219, 0.5351], ["Al", 0.1385, 0.1951, 0.6349], ["O", 0.7781, 0.8991, 0.7132], ["O", 0.1599, 0.0536, 0.6092], ["O", 0.6583, 0.2787, 0.8059], ["O", 0.775, 0.2169, 0.7041], ["O", 0.9813, 0.2411, 0.6348], ["Al", 0.5958, 0.1833, 0.7084], ["O", 0.5144, 0.5495, 0.8935], ["Al", 0.6969, 0.5391, 0.8938], ["B", 0.8096, 0.0466, 0.8802], ["O", 0.6493, 0.5744, 0.6118], ["O", 0.3576, 0.3221, 0.8806], ["O", 0.2738, 0.9907, 0.7502], ["O", 0.5808, 0.9614, 0.8294], ["Al", 0.8753, 0.9579, 0.7579], ["Al", 0.3767, 0.8955, 0.9297], ["O", 0.222, 0.7776, 0.7508], ["B", 0.2842, 0.8738, 0.7658], ["O", 0.4006, 0.0337, 0.899], ["Al", 0.782, 0.1408, 0.5615], ["O", 0.4924, 0.4246, 0.7994], ["O", 0.9773, 0.8187, 0.7519], ["O", 0.0328, 0.9829, 0.4818], ["O", 0.4675, 0.3105, 0.9569], ["O", 0.2007, 0.472, 0.7739], ["Al", 0.4112, 0.2988, 0.6194], ["O", 0.6164, 0.6414, 0.9891], ["Al", 0.4892, 0.3864, 0.9085], ["Al", 0.4478, 0.6612, 0.8603], ["O", 0.8059, 0.3903, 0.6264], ["O", 0.2352, 0.2903, 0.6054], ["O", 0.2171, 0.8687, 0.4397], ["Al", 0.4897, 0.5373, 0.6198], ["O", 0.5803, 0.7595, 0.5222], ["Al", 0.995, 0.2087, 0.9016], ["O", 0.9854, 0.2879, 0.9498], ["O", 0.7827, 0.9224, 0.8773], ["Al", 0.0613, 0.0083, 0.5619], ["O", 0.1114, 0.6281, 0.9802], ["O", 0.438, 0.6844, 0.6644], ["O", 0.786, 0.0898, 0.7765], ["Al", 0.9409, 0.7479, 0.5834], ["Al", 0.0157, 0.6122, 0.6622], ["O", 0.5336, 0.3865, 0.5938], ["Al", 0.6869, 0.8258, 0.8433], ["O", 0.3009, 0.8774, 0.6241], ["O", 0.2197, 0.9908, 0.538], ["B", 0.4916, 0.3837, 0.7049], ["Al", 0.4808, 0.7493, 0.7736], ["Al", 0.3146, 0.1611, 0.8789], ["O", 0.2458, 0.9371, 0.956], ["O", 0.7621, 0.5143, 0.945], ["O", 0.8174, 0.3133, 0.4678], ["Al", 0.0537, 0.4484, 0.7467], ["O", 0.0705, 0.4951, 0.6274], ["O", 0.6397, 0.3607, 0.8931], ["O", 0.4927, 0.2811, 0.6744], ["O", 0.6149, 0.1222, 0.9825], ["O", 0.3256, 0.7304, 0.4956], ["O", 0.9805, 0.4875, 0.4825], ["Al", 0.8772, 0.2112, 0.7525], ["O", 0.3263, 0.599, 0.8251], ["Al", 0.5602, 0.9216, 0.5303], ["Al", 0.9287, 0.6628, 0.7629], ["O", 0.2182, 0.1707, 0.6828], ["Al", 0.5809, 0.0641, 0.6088], ["Al", 0.6494, 0.1029, 0.808], ["Al", 0.6913, 0.4263, 0.5822], ["Al", 0.6317, 0.9052, 0.688], ["Al", 0.7285, 0.7083, 0.6206], ["O", 0.4277, 0.6238, 0.7411], ["O", 0.1344, 0.6375, 0.4504], ["O", 0.7942, 0.4779, 0.8496], ["Al", 0.9594, 0.3881, 0.6082], ["O", 0.1599, 0.2126, 0.8914], ["O", 0.1105, 0.9523, 0.6901], ["O", 0.6195, 0.8196, 0.6401], ["O", 0.2139, 0.5008, 0.5483], ["O", 0.2357, 0.2057, 0.76], ["O", 0.7285, 0.1452, 0.6175], ["O", 0.6566, 0.0343, 0.5546], ["Al", 0.1684, 0.5518, 0.8221], ["O", 0.114, 0.7393, 0.6644], ["O", 0.914, 0.074, 0.9005], ["O", 0.3724, 0.3937, 0.7254], ["O", 0.9736, 0.4016, 0.5536], ["O", 0.5789, 0.0483, 0.6718], ["O", 0.7788, 0.6354, 0.7485], ["O", 0.5865, 0.3409, 0.7369], ["Al", 0.8473, 0.3974, 0.5141], ["Al", 0.3211, 0.01, 0.587], ["O", 0.0078, 0.5782, 0.8038], ["Al", 0.8008, 0.8189, 0.9241], ["O", 0.7536, 0.2968, 0.5495], ["O", 0.1202, 0.1229, 0.9853], ["O", 0.9907, 0.0886, 0.7448], ["Al", 0.3634, 0.1157, 0.7735], ["O", 0.7181, 0.7127, 0.8875], ["O", 0.3774, 0.8579, 0.7951], ["Al", 0.7475, 0.3054, 0.8578], ["Al", 0.4458, 0.6594, 0.5232], ["B", 0.4616, 0.6086, 0.6973], ["O", 0.7968, 0.7385, 0.4799], ["O", 0.3704, 0.3602, 0.4522], ["O", 0.4724, 0.9229, 0.5799], ["Al", 0.2057, 0.3731, 0.8997], ["O", 0.3494, 0.4615, 0.6322], ["O", 0.5623, 0.7149, 0.8205], ["O", 0.4962, 0.5395, 0.4893], ["O", 0.0076, 0.588, 0.7191], ["O", 0.7817, 0.8483, 0.7958], ["O", 0.7324, 0.1321, 0.8599], ["O", 0.2285, 0.1482, 0.4654], ["O", 0.4868, 0.9789, 0.4845], ["O", 0.6409, 0.1368, 0.4509], ["O", 0.4302, 0.138, 0.6023], ["O", 0.4749, 0.8169, 0.9614], ["O", 0.917, 0.2901, 0.8601], ["Al", 0.7231, 0.7795, 0.7497], ["Al", 0.8188, 0.2397, 0.6501], ["O", 0.8873, 0.6798, 0.6354], ["O", 0.0311, 0.8758, 0.5949], ["O", 0.1098, 0.4529, 0.8613], ["Al", 0.2178, 0.4543, 0.6006], ["Al", 0.4408, 0.7891, 0.6176], ["Al", 0.4266, 0.9498, 0.8475], ["Al", 0.0663, 0.526, 0.5307], ["Al", 0.1938, 0.0005, 0.4818], ["Al", 0.2399, 0.3047, 0.7158], ["O", 0.7829, 0.7663, 0.5707], ["O", 0.941, 0.3545, 0.775], ["O", 0.0099, 0.6639, 0.5462], ["O", 0.2408, 0.4574, 0.9445], ["Al", 0.1428, 0.8905, 0.6376], ["O", 0.4353, 0.6585, 0.5814], ["B", 0.5785, 0.353, 0.782], ["Al", 0.3659, 0.4947, 0.774], ["Al", 0.1017, 0.808, 0.7157], ["O", 0.9338, 0.7651, 0.9483]]}, "structure_after_r2scan": {"lattice_angstrom": [[10.88, 0.0, 0.0], [0.0, 10.88, 0.0], [0.0, 0.0, 31.195]], "sites_fractional": [["Si", 0.9596, 0.9586, 0.4396], ["Si", 0.2746, 0.2467, 0.4332], ["Si", 0.0267, 0.5247, 0.4356], ["Si", 0.2561, 0.7088, 0.4509], ["Si", 0.533, 0.0233, 0.4388], ["Si", 0.7327, 0.2313, 0.4335], ["Si", 0.4628, 0.4663, 0.4439], ["Si", 0.8093, 0.7906, 0.4347], ["Si", 0.1281, 0.3694, 0.3955], ["Si", 0.3925, 0.1223, 0.3903], ["Si", 0.1207, 0.8941, 0.3943], ["Si", 0.3739, 0.6178, 0.3961], ["Si", 0.6192, 0.3793, 0.3965], ["Si", 0.876, 0.1184, 0.3944], ["Si", 0.6361, 0.8737, 0.397], ["Si", 0.8852, 0.6303, 0.3918], ["Si", 1.0, 0.2483, 0.3507], ["Si", 0.2549, 0.0041, 0.3491], ["Si", 0.0101, 0.7531, 0.3488], ["Si", 0.2484, 0.4978, 0.3499], ["Si", 0.5063, 0.2557, 0.3478], ["Si", 0.7505, 0.9979, 0.3491], ["Si", 0.5027, 0.7493, 0.3526], ["Si", 0.7496, 0.5022, 0.351], ["Si", 0.125, 0.125, 0.3052], ["Si", 0.375, 0.375, 0.3052], ["Si", 0.125, 0.625, 0.3052], ["Si", 0.375, 0.875, 0.3052], ["Si", 0.625, 0.125, 0.3052], ["Si", 0.875, 0.375, 0.3052], ["Si", 0.625, 0.625, 0.3052], ["Si", 0.875, 0.875, 0.3052], ["Si", 0.0, 0.0, 0.2616], ["Si", 0.25, 0.25, 0.2616], ["Si", 0.0, 0.5, 0.2616], ["Si", 0.25, 0.75, 0.2616], ["Si", 0.5, 0.0, 0.2616], ["Si", 0.75, 0.25, 0.2616], ["Si", 0.5, 0.5, 0.2616], ["Si", 0.75, 0.75, 0.2616], ["Si", 0.125, 0.375, 0.218], ["Si", 0.375, 0.125, 0.218], ["Si", 0.125, 0.875, 0.218], ["Si", 0.375, 0.625, 0.218], ["Si", 0.625, 0.375, 0.218], ["Si", 0.875, 0.125, 0.218], ["Si", 0.625, 0.875, 0.218], ["Si", 0.875, 0.625, 0.218], ["Si", 0.0, 0.25, 0.1744], ["Si", 0.25, 0.0, 0.1744], ["Si", 0.0, 0.75, 0.1744], ["Si", 0.25, 0.5, 0.1744], ["Si", 0.5, 0.25, 0.1744], ["Si", 0.75, 0.0, 0.1744], ["Si", 0.5, 0.75, 0.1744], ["Si", 0.75, 0.5, 0.1744], ["Si", 0.125, 0.125, 0.1308], ["Si", 0.375, 0.375, 0.1308], ["Si", 0.125, 0.625, 0.1308], ["Si", 0.375, 0.875, 0.1308], ["Si", 0.625, 0.125, 0.1308], ["Si", 0.875, 0.375, 0.1308], ["Si", 0.625, 0.625, 0.1308], ["Si", 0.875, 0.875, 0.1308], ["Si", 0.9923, 0.0014, 0.0861], ["Si", 0.2496, 0.2524, 0.0854], ["Si", 0.9961, 0.5006, 0.0861], ["Si", 0.2456, 0.7501, 0.0851], ["Si", 0.4911, 0.0062, 0.0884], ["Si", 0.7506, 0.2528, 0.0854], ["Si", 0.4951, 0.5006, 0.0847], ["Si", 0.7512, 0.7511, 0.0876], ["Si", 0.1196, 0.376, 0.0414], ["Si", 0.3692, 0.1234, 0.0401], ["Si", 0.1078, 0.8686, 0.0424], ["Si", 0.3632, 0.6214, 0.0386], ["Si", 0.6258, 0.3779, 0.0409], ["Si", 0.8667, 0.1226, 0.0393], ["Si", 0.6176, 0.8789, 0.0493], ["Si", 0.8694, 0.6238, 0.0414], ["Si", 0.0184, 0.2286, 0.9986], ["Si", 0.2139, 0.0102, 0.0014], ["Si", 0.0024, 0.7273, 0.9944], ["Si", 0.2105, 0.519, 0.9932], ["Si", 0.5193, 0.2331, 0.9994], ["Si", 0.7098, 0.0125, 0.0006], ["Si", 0.514, 0.7425, 0.005], ["Si", 0.7208, 0.5325, 0.9959], ["O", 0.393, 0.8076, 0.8795], ["O", 0.3467, 0.0875, 0.8278], ["Al", 0.9433, 0.4352, 0.8373], ["O", 0.7413, 0.9277, 0.9598], ["Al", 0.1417, 0.0711, 0.7229], ["O", 0.518, 0.1097, 0.7588], ["O", 0.0969, 0.3594, 0.7034], ["Al", 0.7213, 0.6725, 0.5255], ["O", 0.5648, 0.809, 0.7346], ["O", 0.9216, 0.0801, 0.5562], ["O", 0.5156, 0.4934, 0.6859], ["O", 0.7409, 0.5117, 0.5362], ["Al", 0.1292, 0.1801, 0.6317], ["O", 0.7699, 0.8926, 0.714], ["O", 0.1526, 0.0399, 0.6069], ["O", 0.6519, 0.2725, 0.8066], ["O", 0.767, 0.2063, 0.7039], ["O", 0.9733, 0.2298, 0.6348], ["Al", 0.5883, 0.1728, 0.7082], ["O", 0.5117, 0.5471, 0.8946], ["Al", 0.6938, 0.5364, 0.8954], ["B", 0.812, 0.0428, 0.8798], ["O", 0.6413, 0.5619, 0.6131], ["O", 0.3563, 0.3199, 0.8818], ["O", 0.2645, 0.9824, 0.7505], ["O", 0.5776, 0.9581, 0.8308], ["Al", 0.8703, 0.9505, 0.7572], ["Al", 0.376, 0.8944, 0.9309], ["O", 0.2148, 0.7692, 0.7506], ["B", 0.2769, 0.8654, 0.7656], ["O", 0.3971, 0.0315, 0.8993], ["Al", 0.7733, 0.1294, 0.5609], ["O", 0.4837, 0.4147, 0.7997], ["O", 0.9728, 0.8117, 0.7515], ["O", 0.037, 0.9704, 0.4883], ["O", 0.467, 0.3074, 0.9582], ["O", 0.1943, 0.4661, 0.7756], ["Al", 0.4022, 0.287, 0.6187], ["O", 0.6173, 0.6415, 0.9905], ["Al", 0.4876, 0.3837, 0.91], ["Al", 0.4439, 0.6581, 0.8615], ["O", 0.7982, 0.3793, 0.6269], ["O", 0.2267, 0.2803, 0.6046], ["O", 0.2174, 0.8595, 0.4409], ["Al", 0.4817, 0.5248, 0.6197], ["O", 0.5728, 0.7486, 0.5236], ["Al", 0.9945, 0.2073, 0.9029], ["O", 0.9832, 0.2838, 0.9513], ["O", 0.7838, 0.9187, 0.8775], ["Al", 0.0511, 0.9902, 0.5524], ["O", 0.1124, 0.6292, 0.9816], ["O", 0.4265, 0.6759, 0.6656], ["O", 0.7833, 0.0832, 0.7769], ["Al", 0.9312, 0.737, 0.5836], ["Al", 0.0088, 0.6012, 0.6625], ["O", 0.5262, 0.3743, 0.5946], ["Al", 0.6849, 0.8221, 0.8442], ["O", 0.2926, 0.8652, 0.6236], ["O", 0.2231, 0.9786, 0.5372], ["B", 0.4834, 0.3747, 0.7051], ["Al", 0.4732, 0.7413, 0.7744], ["Al", 0.3128, 0.1598, 0.8792], ["O", 0.2463, 0.936, 0.9577], ["O", 0.7591, 0.5111, 0.9463], ["O", 0.8093, 0.299, 0.4701], ["Al", 0.0497, 0.4378, 0.7471], ["O", 0.0622, 0.4831, 0.628], ["O", 0.6371, 0.3578, 0.8936], ["O", 0.483, 0.2712, 0.6751], ["O", 0.6151, 0.1224, 0.9843], ["O", 0.3199, 0.7192, 0.4972], ["O", 0.9727, 0.476, 0.4823], ["Al", 0.8728, 0.2037, 0.7517], ["O", 0.3227, 0.5952, 0.8257], ["Al", 0.5516, 0.9108, 0.5298], ["Al", 0.9249, 0.6555, 0.7631], ["O", 0.2085, 0.1612, 0.6803], ["Al", 0.5721, 0.0515, 0.608], ["Al", 0.648, 0.0974, 0.8088], ["Al", 0.6836, 0.4153, 0.5825], ["Al", 0.6243, 0.8956, 0.6885], ["Al", 0.7204, 0.6957, 0.6216], ["O", 0.4221, 0.6147, 0.7421], ["O", 0.1284, 0.6283, 0.4541], ["O", 0.7907, 0.4767, 0.8509], ["Al", 0.951, 0.3767, 0.608], ["O", 0.1588, 0.212, 0.8921], ["O", 0.1051, 0.943, 0.6882], ["O", 0.6127, 0.8053, 0.642], ["O", 0.2057, 0.4931, 0.549], ["O", 0.232, 0.1968, 0.7574], ["O", 0.719, 0.1329, 0.6176], ["O", 0.6477, 0.0239, 0.5541], ["Al", 0.1646, 0.5496, 0.8228], ["O", 0.1056, 0.7298, 0.6632], ["O", 0.9179, 0.0701, 0.8991], ["O", 0.3642, 0.3866, 0.7255], ["O", 0.9681, 0.3889, 0.5536], ["O", 0.5697, 0.0377, 0.6721], ["O", 0.7744, 0.6294, 0.7501], ["O", 0.5787, 0.3322, 0.7372], ["Al", 0.8409, 0.3867, 0.5145], ["Al", 0.3133, 0.998, 0.5865], ["O", 0.0034, 0.575, 0.8054], ["Al", 0.7997, 0.8183, 0.9256], ["O", 0.7467, 0.2867, 0.551], ["O", 0.1212, 0.1221, 0.9867], ["O", 0.9853, 0.0802, 0.7436], ["Al", 0.3574, 0.1073, 0.7729], ["O", 0.7157, 0.7109, 0.8888], ["O", 0.3697, 0.8514, 0.7955], ["Al", 0.7452, 0.3031, 0.8585], ["Al", 0.4401, 0.6467, 0.5234], ["B", 0.4535, 0.5995, 0.6978], ["O", 0.7919, 0.7352, 0.4823], ["O", 0.3653, 0.3531, 0.4544], ["O", 0.4685, 0.9119, 0.5812], ["Al", 0.2054, 0.3723, 0.9013], ["O", 0.3411, 0.4495, 0.6324], ["O", 0.5572, 0.7114, 0.8214], ["O", 0.4941, 0.5277, 0.4905], ["O", 0.0037, 0.5788, 0.7199], ["O", 0.7771, 0.8432, 0.7962], ["O", 0.7332, 0.1286, 0.8601], ["O", 0.2241, 0.1426, 0.4666], ["O", 0.4776, 0.9688, 0.4843], ["O", 0.6346, 0.1286, 0.4533], ["O", 0.4216, 0.1264, 0.603], ["O", 0.4751, 0.8145, 0.9618], ["O", 0.9146, 0.2907, 0.862], ["Al", 0.717, 0.7725, 0.7506], ["Al", 0.8105, 0.2277, 0.6495], ["O", 0.8794, 0.6699, 0.6366], ["O", 0.025, 0.864, 0.5911], ["O", 0.1076, 0.4531, 0.8631], ["Al", 0.2092, 0.444, 0.6006], ["Al", 0.4312, 0.7771, 0.6176], ["Al", 0.4225, 0.947, 0.8481], ["Al", 0.0591, 0.5146, 0.5298], ["Al", 0.2029, 0.9909, 0.4812], ["Al", 0.2355, 0.2942, 0.7129], ["O", 0.7731, 0.755, 0.5721], ["O", 0.936, 0.3457, 0.7747], ["O", 0.9956, 0.6462, 0.5477], ["O", 0.2413, 0.4576, 0.9459], ["Al", 0.1331, 0.8824, 0.6347], ["O", 0.4279, 0.6459, 0.5821], ["B", 0.5708, 0.3443, 0.7822], ["Al", 0.3585, 0.4858, 0.7741], ["Al", 0.0958, 0.7995, 0.7142], ["O", 0.9335, 0.7655, 0.9498]]}, "definitions": "The barrier for holes is the channel's valence edge less the insulator's, and that for electrons is the insulator's conduction edge less the channel's. By our own rule, the glass's valence edge passes over one filled level for every 20 anions, which in oxides usually puts it 0.2 to 0.7 eV under the highest, and with nitrogen can put it further. Its conduction edge passes over up to as many empty levels that are spread over fewer than ten atoms.", "run_times": ["r²SCAN and HSE06 on the channel's crystal in our DFT code (8 atoms): 26 s on 16 vCPUs (Intel Xeon).", "melt, quench and vibrations of the glass with PET-MAD, 6 runs (125 atoms): 1,231 to 2,042 s each on 4 vCPUs (AMD EPYC, Intel Xeon).", "r²SCAN relaxation of the glass in our DFT code, 6 runs (125 atoms): 107 to 1,003 s each on 16 vCPUs (AMD EPYC, Intel Xeon).", "levels of the glass in our DFT code, once with HSE06 and twice with dielectric-dependent PBE0, 6 runs (125 atoms): 132 to 288 s each on 16 vCPUs (AMD EPYC, Intel Xeon).", "melt and quench of the insulator on the channel with PET-MAD, 10 runs (239 atoms): 519 to 1,408 s each on 16 vCPUs (AMD EPYC, Intel Xeon).", "r²SCAN relaxation of the stack in our DFT code, 10 runs (239 atoms): 69 to 215 s each on 16 vCPUs (AMD EPYC, Intel Xeon)."]}